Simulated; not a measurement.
{"formula": "Mn2Pd8Bi", "space_group": "C2/m", "property": "magnetic ground state among collinear orders", "method": {"name": "r²SCAN", "program": "dft", "known_error": "On metals of V to Ni other than oxides and halides in our tests, it told rightly whether a magnet has a net moment or is an antiferromagnet in 82 of 96, made strong magnets' net moments 14% too large on average, and gave moments to 13 of 22 that have no magnetic order. Its competing phases and elements may have used any of our builds. Put on one zero, their energies agreed within 0.13 meV per atom in nine of ten, but about one magnetic run in fifty ended in another state."}, "notes": ["The moments are spins alone, and a site's is that within a sphere whose radius is about 0.4 of its atom's shortest bond.", "A label such as Pd1 counts that element's sites, in the structure's order.", "The values with spin–orbit coupling rest on a further run, with no atom moved and the spins started along c. All the others leave it out.", "Plain r²SCAN's moments in the antiferromagnetic metals that we tested were about right where the measured ones are large, but 1 to 2 μB too high where those are about 2 μB or less. Plain r²SCAN also gives moments, small or large, to many metals that have no magnetic order."], "caution": "Some of these results are doubtful; see the notes after them.", "structure": {"cell": {"a": 14.213, "b": 4.046, "c": 6.234, "beta": 104.96}, "sites": [["Mn", "4i", 0.2764, 0, 0.3526], ["Pd", "4i", 0.098, 0, 0.4662], ["Pd", "4i", 0.1825, 0, 0.9175], ["Pd", "4i", 0.3503, 0, 0.7912], ["Pd", "4i", 0.4549, 0, 0.2755], ["Bi", "2a", 0, 0, 0]], "relaxed_in": "r²SCAN", "starting_structure": "a calculated one from the Alexandria database"}, "values": {"magnetic_order": "antiferromagnetic", "kind_of_order_is_decided_in_this_method": true, "net_moment_μB_per_formula_unit": 0.0, "site_moments_μB": {"Mn": [4.15, -4.15], "Pd1": [0.04, -0.04], "Pd3": [0.04, -0.04]}, "with_spin_orbit": {"sizes_of_spin_moments_μB": {"Mn": 4.15}}, "without_it_on_the_same_k_points": {"sizes_of_spin_moments_μB": {"Mn": 4.15}}, "list_of_orders": [{"order": "the ground state's order (spins opposed in all of the Mn–Mn pairs at 3.01 Å, all at 4.69 Å and none at 6.11 Å)", "energy_meV_per_magnetic_atom": -63}, {"order": "spins opposed in all of the Mn–Mn pairs at 3.01 Å, all at 4.69 Å and all at 6.11 Å", "energy_meV_per_magnetic_atom": -50}, {"order": "spins opposed in all of the Mn–Mn pairs at 3.01 Å, none at 4.69 Å and none at 6.11 Å", "energy_meV_per_magnetic_atom": -41}, {"order": "spins opposed in all of the Mn–Mn pairs at 3.01 Å, none at 4.69 Å and all at 6.11 Å", "energy_meV_per_magnetic_atom": -40}, {"order": "parallel spins", "energy_meV_per_magnetic_atom": 0}]}, "ground_state": {"method": "r²SCAN", "program": "dft", "energy_above_hull_meV_per_atom": 17}, "notes_on_the_results": {"notes": ["By their coarse meshes of k-points, the list's energies can be several meV off.", "Spins are opposed in all of the Mn–Mn pairs at 2.96 Å and in none at 4.05 Å. The spins form alternating (010) layers, 2.0 Å apart.", "This is the lowest state found from 12 collinear starts. The list's distances and energies, per Mn, are from rougher runs with fewer k-points, on the structure relaxed from parallel spins. With the two compared states relaxed and with the full k-points, this state lies 63 meV per Mn below parallel spins. The list leaves out further states, from −29 up."]}}